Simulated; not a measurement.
{"material": "amorphous SiO₂/largely crystalline HfO₂ with an oxide layer of 75% Ga and 25% Pr", "family": "dipole layers between amorphous silica and largely crystalline hafnia", "design": {"dopant": "Ga", "codopant": "Pr", "share": 25}, "added_cations_1e14_per_cm2": {"Ga": 5.44, "Pr": 1.81}, "method": "Learned potentials made this structure. NEP89 quenched the two films, and PET-MAD relaxed them, and then, with every mass set to 25 u, melted the middle of the stack at 5000 K, held it at 3200 K for 4.5 ps, cooled it to 1400 K in 9 ps and then to 100 K, and relaxed it. r²SCAN in our DFT code at 500 eV (PAW, Γ point, dipole correction) then relaxed it for up to 12 steps, towards 0.12 eV/Å. Atoms tagged 0 stayed where the potentials put them, and those tagged 2 moved as one body. The undoped stacks' and crystalline oxides' values were calculated beforehand in our DFT code, with the same PAW files. A threshold shift is the vacuum step of a blank, which is the same stack with a layer of HfO₂, less this stack's. The learned potential is poor for open 4f shells, so it melted La in place of Pr, and only the DFT relaxation tells the two apart. There Pr is trivalent, with its 4f electrons held in the core, so their levels are left out of the gap.", "check_against_measurements": "This method missed its check: for six elements, differences between mean shifts were 0.32 V off, where 0.25 was allowed and predicting no change gives 0.44. That supports a large change's direction, and not its size. The other quantities are unchecked. No measured shift was compared for Ga. No measured shift was compared for Pr.", "limits": "There is no silicon channel, gate metal or fixed charge, and the layer was put at the interface by hand. The potentials have no explicit long-range electrostatics. PET-MAD's energies favour large dipoles more than r²SCAN's do, so it probably exaggerates differences between layers. The slab's free faces can set its gap. The melt's height is fixed by an assumed volume for each oxide, which the added thickness mostly repeats.", "note": "This is one small glass. Its step scatters from glass to glass by 0.6 to 1.2 V, depending on the layer, so only the mean of many is a prediction. A state's shares are as our DFT code divides it among the atoms, and another division would give other shares.", "caution": "Some of these results are doubtful; see the notes after them.", "zero_of_the_shifts": "The blank only adds HfO₂ to HfO₂, which should shift nothing, yet its vacuum step lies 0.26 ± 0.05 V from that of the stack with no layer, for an unknown cause. So the zero of these shifts is unsure by about that much, and those from the blank were mostly more negative than the measured ones. This layer's mean shift is negative from the blank and positive from the stack with no layer, so the calculation doesn't show which way it moves a threshold.", "threshold_shift_of_all_cells_V": {"mean": -0.034, "standard_error": 0.068, "cells": 127, "mean_from_the_stack_with_no_layer": 0.227}, "r2SCAN": {"vacuum_step_hafnia_less_silica_eV": -0.661, "slab_gap_eV": 4.014, "highest_filled_state_shares": {"O": 0.94, "Si": 0.0, "Hf": 0.04, "Ga": 0.01, "Pr": 0.01}, "lowest_empty_state_shares": {"O": 0.62, "Si": 0.09, "Hf": 0.08, "Ga": 0.15, "Pr": 0.06}, "threshold_shift_V": -0.337, "largest_force_left_eV_per_angstrom": 0.095, "dopants": {"Ga": {"effective_coordination_number": 4.06, "oxygen_bond_angstrom": 1.858, "share_of_its_oxygens_on_Si": 0.45, "share_of_its_oxygens_on_Hf": 0.64}, "Pr": {"effective_coordination_number": 5.23, "oxygen_bond_angstrom": 2.378, "share_of_its_oxygens_on_Si": 0.42, "share_of_its_oxygens_on_Hf": 0.67}}, "Si_O_Si_bridges": 39, "oxygens_on_one_Si": 18, "O_O_bonds": 0}, "structure_from_the_learned_potentials": {"cell_angstrom": [10.5, 10.5, 29.0], "elements": "O O Si Si Si Si O Si O O O Si O O O O O O O O Si Si Si Si O O O O O O O Si O O O O O O Si O Si O O O Si Si Si Si O O Si Si Si O O O Si O O O O O O Si Si Si O O O O O O Hf O O O Hf O Hf O O Hf Hf O Hf O O O O Hf O Hf Hf O O O O O O O O O O O O O O O O Hf O O Hf Hf O Hf O O O O Hf Hf Hf O Hf Hf Hf Hf O O O O O O Hf O O O O Hf Hf O O Hf Ga Ga Ga O O O O O Ga O Pr O O O Ga O Pr O O Ga", "tags": "01000011111001110101001001000010001001101101101111101111101100010011000011211122222122212221112211222121211111121222211212121221121122211211212111111111111111111111", "positions_angstrom": [[1.488, 1.186, 7.029], [3.537, 1.272, 10.151], [5.208, 3.607, 6.373], [2.001, 6.512, 8.594], [0.108, 1.765, 7.723], [2.524, 10.424, 6.803], [8.29, 3.268, 11.692], [7.237, 0.15, 14.166], [2.948, 3.328, 11.547], [3.265, 1.095, 12.852], [6.941, 3.44, 13.959], [10.142, 4.735, 8.023], [2.964, 9.984, 8.322], [10.354, 9.473, 9.956], [4.542, 9.292, 10.068], [9.72, 5.751, 17.156], [0.076, 7.246, 5.229], [7.946, 8.415, 10.921], [6.92, 10.474, 6.241], [6.836, 6.948, 13.117], [5.449, 0.636, 6.575], [6.545, 5.991, 6.514], [4.451, 4.008, 11.677], [3.738, 6.014, 6.238], [5.057, 3.62, 7.989], [6.889, 3.835, 9.649], [7.717, 6.801, 5.758], [5.443, 2.107, 5.896], [2.614, 6.814, 5.405], [1.752, 9.341, 5.871], [2.494, 7.175, 10.006], [5.653, 4.68, 9.052], [9.348, 0.839, 7.214], [1.266, 7.563, 7.598], [3.592, 8.962, 14.273], [9.539, 5.99, 7.203], [3.376, 6.123, 7.823], [4.666, 4.931, 10.313], [8.173, 4.306, 10.45], [9.103, 8.836, 6.344], [8.003, 7.117, 11.94], [0.249, 1.689, 9.295], [10.342, 3.314, 7.243], [8.791, 0.539, 10.636], [7.024, 2.652, 12.543], [9.23, 7.217, 6.158], [2.686, 1.716, 11.481], [8.385, 5.054, 16.691], [4.336, 7.438, 11.908], [9.368, 4.372, 9.394], [10.451, 0.591, 10.439], [4.172, 0.146, 9.2], [3.513, 8.26, 10.804], [5.608, 2.846, 11.753], [7.981, 5.806, 11.027], [8.651, 9.903, 14.475], [9.201, 9.739, 18.933], [7.96, 9.428, 8.438], [1.124, 1.098, 11.463], [9.333, 7.237, 12.856], [6.523, 4.466, 5.947], [3.907, 4.44, 5.81], [3.986, 0.092, 6.056], [8.651, 9.518, 9.952], [1.427, 7.761, 5.981], [8.323, 10.082, 7.012], [7.262, 1.093, 12.862], [5.822, 0.453, 20.023], [5.176, 6.732, 6.048], [1.083, 5.178, 8.634], [6.45, 5.825, 8.165], [5.37, 0.556, 8.195], [7.466, 6.74, 19.622], [1.73, 9.263, 16.349], [7.543, 4.299, 21.948], [1.69, 6.665, 14.972], [3.145, 7.802, 15.891], [4.824, 6.872, 14.978], [7.544, 8.08, 23.327], [0.549, 6.833, 21.746], [4.044, 4.305, 21.958], [5.794, 5.416, 22.232], [4.042, 8.083, 23.333], [1.553, 6.568, 17.775], [5.794, 0.171, 22.24], [0.544, 4.304, 21.958], [9.294, 1.534, 23.72], [5.78, 2.985, 19.978], [2.293, 1.539, 23.727], [4.044, 2.835, 23.351], [5.794, 1.536, 23.718], [0.665, 7.076, 19.621], [7.505, 1.799, 19.558], [7.373, 5.354, 17.986], [2.294, 9.231, 23.764], [2.294, 3.983, 23.771], [4.096, 5.678, 18.047], [2.098, 3.088, 19.777], [9.29, 3.979, 23.769], [0.547, 9.558, 21.948], [4.036, 1.586, 21.765], [5.79, 8.024, 19.419], [2.292, 6.789, 23.711], [3.816, 8.377, 17.679], [7.542, 1.581, 21.762], [9.228, 2.842, 19.549], [1.155, 3.701, 17.017], [5.746, 5.592, 20.074], [0.86, 9.36, 13.649], [5.919, 5.198, 14.498], [2.368, 9.062, 11.622], [4.032, 6.834, 21.747], [0.475, 1.944, 19.76], [0.546, 8.081, 23.332], [5.796, 9.227, 23.759], [2.294, 0.177, 22.245], [7.544, 9.554, 21.941], [2.368, 8.305, 19.781], [0.136, 8.962, 18.67], [4.042, 9.558, 21.948], [2.197, 9.812, 18.335], [0.544, 2.834, 23.352], [4.032, 1.744, 19.635], [9.295, 6.784, 23.7], [2.39, 4.482, 18.323], [9.294, 5.415, 22.232], [2.293, 5.421, 22.236], [4.061, 7.114, 19.506], [9.394, 6.046, 20.063], [5.797, 3.981, 23.77], [9.853, 8.13, 15.699], [3.837, 0.462, 18.1], [5.792, 6.787, 23.698], [0.546, 1.586, 21.765], [7.544, 2.832, 23.348], [2.2, 5.705, 20.065], [9.439, 0.289, 20.18], [9.292, 9.224, 23.757], [6.652, 0.929, 15.456], [7.96, 7.953, 14.904], [9.295, 0.171, 22.241], [7.012, 8.288, 16.475], [7.542, 6.828, 21.744], [5.623, 4.211, 18.358], [0.331, 2.197, 16.585], [6.995, 2.648, 15.963], [0.078, 9.844, 15.261], [4.593, 4.841, 13.036], [6.383, 9.28, 13.894], [8.641, 3.486, 16.315], [0.745, 1.005, 17.999], [6.668, 2.403, 17.809], [2.498, 10.046, 13.241], [8.284, 8.476, 19.255], [5.976, 9.797, 17.779], [8.255, 0.258, 18.08], [0.108, 1.155, 15.212], [7.791, 5.839, 15.349], [0.411, 6.774, 16.331], [3.916, 3.154, 18.12], [1.084, 7.306, 12.769], [2.239, 0.497, 20.127], [5.73, 4.121, 16.138], [5.084, 8.035, 13.461]]}, "structure_after_r2SCAN": {"cell_angstrom": [10.5, 10.5, 29.0], "elements": "O O Si Si Si Si O Si O O O Si O O O O O O O O Si Si Si Si O O O O O O O Si O O O O O O Si O Si O O O Si Si Si Si O O Si Si Si O O O Si O O O O O O Si Si Si O O O O O O Hf O O O Hf O Hf O O Hf Hf O Hf O O O O Hf O Hf Hf O O O O O O O O O O O O O O O O Hf O O Hf Hf O Hf O O O O Hf Hf Hf O Hf Hf Hf Hf O O O O O O Hf O O O O Hf Hf O O Hf Ga Ga Ga O O O O O Ga O Pr O O O Ga O Pr O O Ga", "tags": "01000011111001110101001001000010001001101101101111101111101100010011000011211122222122212221112211222121211111121222211212121221121122211211212111111111111111111111", "positions_angstrom": [[1.488, 1.186, 7.029], [3.534, 1.29, 10.123], [5.208, 3.607, 6.373], [2.001, 6.512, 8.594], [0.108, 1.765, 7.723], [2.524, 10.424, 6.803], [8.282, 3.346, 11.692], [7.167, 0.264, 14.157], [2.939, 3.358, 11.486], [3.276, 1.141, 12.817], [6.915, 3.555, 13.932], [10.142, 4.735, 8.023], [2.964, 9.984, 8.322], [10.341, 9.499, 9.947], [4.536, 9.299, 10.067], [9.701, 5.886, 17.119], [0.076, 7.246, 5.229], [7.911, 8.467, 10.911], [6.92, 10.474, 6.241], [6.792, 7.043, 13.092], [5.449, 0.636, 6.575], [6.545, 5.991, 6.514], [4.426, 4.053, 11.656], [3.738, 6.014, 6.238], [5.057, 3.62, 7.989], [6.893, 3.824, 9.621], [7.717, 6.801, 5.758], [5.443, 2.107, 5.896], [2.614, 6.814, 5.405], [1.752, 9.341, 5.871], [2.477, 7.195, 10.001], [5.653, 4.68, 9.052], [9.348, 0.839, 7.214], [1.266, 7.563, 7.598], [3.521, 9.034, 14.266], [9.539, 5.99, 7.203], [3.376, 6.123, 7.823], [4.666, 4.976, 10.295], [8.147, 4.358, 10.437], [9.103, 8.836, 6.344], [7.961, 7.162, 11.917], [0.243, 1.706, 9.291], [10.342, 3.314, 7.243], [8.782, 0.575, 10.624], [7.004, 2.744, 12.533], [9.23, 7.217, 6.158], [2.686, 1.746, 11.45], [8.358, 5.197, 16.654], [4.304, 7.479, 11.918], [9.366, 4.421, 9.406], [10.443, 0.613, 10.439], [4.172, 0.146, 9.2], [3.486, 8.29, 10.808], [5.596, 2.914, 11.729], [7.877, 5.859, 10.982], [8.583, 10.045, 14.486], [9.137, 9.986, 18.838], [7.96, 9.428, 8.438], [1.117, 1.139, 11.45], [9.307, 7.247, 12.793], [6.523, 4.466, 5.947], [3.907, 4.44, 5.81], [3.986, 0.092, 6.056], [8.64, 9.552, 9.952], [1.427, 7.761, 5.981], [8.323, 10.082, 7.012], [7.226, 1.186, 12.841], [5.774, 0.703, 19.941], [5.176, 6.732, 6.048], [1.083, 5.178, 8.634], [6.45, 5.825, 8.165], [5.37, 0.556, 8.195], [7.412, 6.992, 19.532], [1.683, 9.409, 16.275], [7.491, 4.568, 21.858], [1.634, 6.782, 14.917], [3.092, 7.881, 15.922], [4.762, 6.963, 14.953], [7.492, 8.348, 23.237], [0.496, 7.102, 21.655], [3.992, 4.573, 21.867], [5.742, 5.684, 22.141], [3.99, 8.351, 23.242], [1.541, 6.822, 17.659], [5.742, 0.44, 22.149], [0.492, 4.572, 21.867], [9.241, 1.803, 23.63], [5.752, 3.245, 19.913], [2.24, 1.807, 23.637], [3.991, 3.103, 23.261], [5.742, 1.805, 23.627], [0.625, 7.334, 19.54], [7.466, 2.05, 19.491], [7.345, 5.539, 17.93], [2.242, 9.5, 23.674], [2.241, 4.252, 23.68], [4.039, 5.927, 17.925], [2.004, 3.362, 19.683], [9.238, 4.248, 23.679], [0.494, 9.826, 21.857], [3.984, 1.854, 21.674], [5.73, 8.277, 19.379], [2.24, 7.057, 23.62], [3.791, 8.62, 17.631], [7.49, 1.85, 21.672], [9.182, 3.089, 19.457], [1.138, 3.903, 16.888], [5.682, 5.851, 19.972], [0.774, 9.509, 13.581], [5.881, 5.326, 14.445], [2.349, 9.117, 11.608], [3.98, 7.102, 21.656], [0.427, 2.185, 19.666], [0.493, 8.35, 23.242], [5.744, 9.496, 23.669], [2.242, 0.446, 22.155], [7.492, 9.822, 21.851], [2.31, 8.558, 19.696], [0.07, 9.202, 18.598], [3.99, 9.827, 21.857], [2.156, 10.052, 18.237], [0.491, 3.103, 23.262], [4.003, 1.972, 19.549], [9.243, 7.053, 23.609], [2.328, 4.712, 18.221], [9.242, 5.683, 22.141], [2.241, 5.69, 22.146], [4.009, 7.355, 19.428], [9.34, 6.332, 19.972], [5.745, 4.249, 23.68], [9.78, 8.276, 15.655], [3.806, 0.693, 18.018], [5.74, 7.056, 23.608], [0.493, 1.855, 21.674], [7.491, 3.101, 23.258], [2.155, 5.964, 19.961], [9.378, 0.535, 20.083], [9.24, 9.493, 23.667], [6.558, 1.063, 15.425], [7.879, 8.085, 14.913], [9.243, 0.44, 22.15], [6.926, 8.404, 16.47], [7.49, 7.096, 21.653], [5.563, 4.449, 18.282], [0.286, 2.401, 16.48], [6.941, 2.787, 15.927], [0.015, 9.994, 15.203], [4.537, 4.892, 13.01], [6.326, 9.387, 13.874], [8.598, 3.624, 16.28], [0.712, 1.235, 17.902], [6.569, 2.587, 17.75], [2.446, 10.129, 13.237], [8.186, 8.752, 19.166], [5.933, 10.021, 17.768], [8.202, 0.508, 17.976], [0.085, 1.31, 15.135], [7.76, 5.971, 15.311], [0.343, 6.92, 16.247], [3.859, 3.397, 18.071], [1.044, 7.418, 12.765], [2.192, 0.759, 20.029], [5.684, 4.286, 16.092], [5.013, 8.144, 13.46]]}, "notes_on_the_results": {"known_limit": "Where our DFT code holds a lanthanide's 4f shell in the core, it uses pslibrary's PAW files with an added f projector. That projector was set by agreement with VASP, so a repeat in VASP isn't wholly independent. "}, "run_times": ["melt and quench of 2 cells with the learned potential PET-MAD, 64 runs (164 atoms): 2,189 to 5,315 s each on 4 vCPUs (AMD EPYC, Intel Xeon).", "r²SCAN relaxation in our DFT code, 127 runs (164 atoms): 112 to 1,288 s each on 16 vCPUs (AMD EPYC, Intel Xeon).", "HSE06 single point in our DFT code, 4 runs (164 atoms): 423 to 804 s each on 16 vCPUs (AMD EPYC, Intel Xeon).", "r²SCAN relaxation in our DFT code (164 atoms): 599 s on 16 vCPUs (AMD EPYC)."]}